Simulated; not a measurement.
{"formula": "Zr2As2SeS", "space_group": "Imm2", "property": "relaxed structure and formation energy", "method": {"name": "r²SCAN", "program": "dft", "known_error": "On compounds other than oxides and halides in our tests, it missed measured formation enthalpies by 0.06 eV per atom and volumes by 1.6% on average. Its competing phases and elements may have used any of our builds. Put on one zero, their energies agreed within 0.13 meV per atom in nine of ten, but about one magnetic run in fifty ended in another state."}, "notes": ["A learned potential took the relaxation's first steps, and DFT finished it. No distortion of lower symmetry was looked for, except any that an order of spins or orbitals brings, so the crystal may be unstable against one.", "The hull is built from a list of measured and predicted phases of these elements, in the same method. Most of those were relaxed by a learned potential and then loosely by DFT, which in a few left the potential's cell as it was.", "In our tests the cohesive energies of 22 transition metals missed by 0.4 eV per atom on average, and a compound carries its elements' errors in proportion.", "The states at the Fermi level are averaged over about 0.1 eV.", "A label such as Zr1 counts that element's sites, in the structure's order.", "Our list of phases has no other structure of this formula, so none was compared."], "structure": {"cell": {"a": 3.665, "b": 5.178, "c": 12.664}, "sites": [["Zr", "2a", 0, 0, 0], ["Zr", "2a", 0, 0, 0.2705], ["As", "4d", 0, 0.2371, 0.6337], ["Se", "2b", 0, 0.5, 0.3436], ["S", "2b", 0, 0.5, 0.9204]], "relaxed_in": "r²SCAN", "before_relaxation": {"source": "a calculated one from the Open Quantum Materials Database", "space_group": "Imm2", "cell": {"a": 3.657, "b": 5.211, "c": 12.695}, "sites": [["Zr", "2a", 0, 0, 0], ["Zr", "2a", 0, 0, 0.2703], ["As", "4d", 0, 0.2383, 0.6338], ["Se", "2b", 0, 0.5, 0.3419], ["S", "2b", 0, 0.5, 0.9217]]}}, "values": {"formation_energy_eV_per_atom": -1.334, "energy_above_hull_meV_per_atom": 12, "cohesive_energy_eV_per_atom": 5.1, "band_gap_eV": 0.0, "states_at_fermi_level_per_eV_per_atom": 0.16, "unenhanced_sommerfeld_coefficient_mJ_per_K2_per_mol_of_atoms": 0.38, "density_g_per_cm3": 6.13, "volume_Å3_per_atom": 20.02, "magnetic_order": "none", "dimensions_of_bonding": 3, "is_polar": true, "nearest_neighbours_Å": {"As–As": 2.46, "Zr–S": 2.64, "Zr–Se": 2.7}, "neighbours": {"Zr1": "2 Se at 2.70 Å, 2 S at 2.78 Å, 4 As at 2.84 Å and 1 Zr at 3.43 Å", "Zr2": "2 S at 2.64 Å, 2 Se at 2.75 Å, 4 As at 2.87 Å and 1 Zr at 3.43 Å", "As": "2 As at 2.46 and 2.72 Å and 4 Zr (2 at 2.84 and 2 at 2.87 Å)", "Se": "4 Zr (2 at 2.70 and 2 at 2.75 Å)", "S": "4 Zr (2 at 2.64 and 2 at 2.78 Å)"}, "lowest_mixture_of_other_formulas": [{"formula": "ZrAsS", "space_group": "Immm", "share_of_atoms": 0.5, "formation_energy_eV_per_atom": -1.415, "structure_is_from": "Alexandria"}, {"formula": "ZrAsSe", "space_group": "Immm", "share_of_atoms": 0.5, "formation_energy_eV_per_atom": -1.278, "structure_is_from": "Alexandria"}], "energy_above_that_mixture_meV_per_atom": 12}, "notes_on_the_results": {"notes": ["Through its 4 As, 2 Se and 2 S, each Zr shares faces with 3 Zr, edges with 6 Zr, and corners with 2 Zr.", "The formation energy is relative to ω-Zr (lower in r²SCAN than its usual form), black As (not its usual form), trigonal Se and orthorhombic S₈.", "No lower state came from starting with parallel spins.", "It has no gap, as the valence and conduction bands overlap, by at least 0.31 eV."]}, "run_times": {"relaxation_and_ground_state": ["The learned potential PET-MAD, first guess at the structure, which DFT may not use (6 atoms): 13 s on 4 vCPUs (AMD EPYC).", "r²SCAN single point, 5 runs (6 atoms): from 11 s (320 k-points, light settings) to 26 s (800 k-points) on 4 vCPUs (AMD EPYC), summing to 94 s.", "r²SCAN relaxation (6 atoms, 320 k-points, 6 steps): 25 s on 4 vCPUs (AMD EPYC).", "r²SCAN single point with band energies, 2 runs (6 atoms, 432 k-points): 12 s (bands at 306 k-points) and 24 s (bands at 961 k-points) on 16 vCPUs (AMD EPYC).", "r²SCAN single point with band energies, 2 runs (6 atoms, 432 k-points): 15 s (bands at 44 k-points) and 15 s (bands at 20 k-points) on 4 vCPUs (AMD EPYC).", "Together these used 20 vCPU-minutes."]}}